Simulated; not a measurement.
{"formula": "C14H10BrMnN2O3S", "space_group": "P-1", "property": "refractive index and optical absorption", "method": {"name": "r²SCAN+rVV10 by independent particles, moved to HSE06's gap, without excitons, local fields, phonons or spin–orbit coupling", "program": "dft", "known_error": "In our tests on three crystals of molecules or rare-gas atoms the refractive index was 6 to 9% too high, partly because their relaxed cells are denser than the measured ones."}, "notes": ["The onsets rest on HSE06's gap, which is too narrow in such crystals, and leave out excitons, which lower a real edge and so take back much of that error, or reverse it. In our two tests, that gap lay 0.3 and 0.4 eV above the measured edge of absorption.", "Coordinates of k are in the reciprocal axes of the conventional cell.", "The remaining notes are on the crystal's structure and ground state.", "In a crystal of molecules, the gap in r²SCAN+rVV10 was typically 35 to 45% narrower than by G₀W₀ in our tests."], "structure": {"cell": {"a": 6.617, "b": 8.262, "c": 13.561, "alpha": 91.02, "beta": 97.67, "gamma": 94.37}, "sites": [["N", "2i", 0.0027, 0.3185, 0.2382], ["N", "2i", 0.3111, 0.6343, 0.6719], ["H", "2i", 0.0032, 0.8376, 0.0196], ["H", "2i", 0.0576, 0.3068, 0.8476], ["H", "2i", 0.1835, 0.8974, 0.128], ["H", "2i", 0.2216, 0.1668, 0.2047], ["H", "2i", 0.2405, 0.9453, 0.0064], ["H", "2i", 0.3057, 0.2696, 0.7804], ["H", "2i", 0.2925, 0.5245, 0.4143], ["H", "2i", 0.374, 0.3508, 0.0919], ["H", "2i", 0.4018, 0.7556, 0.3105], ["H", "2i", 0.4857, 0.2781, 0.4212], ["Mn", "2i", 0.1321, 0.8255, 0.665], ["C", "2i", 0.0076, 0.5776, 0.1612], ["C", "2i", 0.0323, 0.0152, 0.3292], ["C", "2i", 0.0109, 0.2671, 0.4436], ["C", "2i", 0.0746, 0.5363, 0.7782], ["C", "2i", 0.1595, 0.2829, 0.1902], ["C", "2i", 0.1644, 0.8565, 0.0503], ["C", "2i", 0.1719, 0.5411, 0.1124], ["C", "2i", 0.2515, 0.5097, 0.7277], ["C", "2i", 0.2457, 0.3873, 0.1267], ["C", "2i", 0.2728, 0.959, 0.592], ["C", "2i", 0.3533, 0.3687, 0.7355], ["C", "2i", 0.4211, 0.5185, 0.373], ["C", "2i", 0.4717, 0.6196, 0.6228], ["C", "2i", 0.4814, 0.646, 0.3157], ["O", "2i", 0.0933, 0.3306, 0.5161], ["O", "2i", 0.1338, 0.9079, 0.3265], ["O", "2i", 0.3509, 0.0553, 0.5463], ["S", "2i", 0.2919, 0.6746, 0.0372], ["Br", "2i", 0.3671, 0.9492, 0.8164]], "relaxed_in": "r²SCAN+rVV10", "starting_structure": "a measured one from the Crystallography Open Database"}, "values": {"refractive_index_at_long_wavelengths": 1.92, "electronic_permittivity": 3.7, "refractive_index_at_589_nm": 2.01, "refractive_index_at_589_nm_by_polarisation": {"at 45° from c": 1.77, "at 34° from b": 2.07, "at 46° from c": 2.18}, "birefringence_at_long_wavelengths": 0.331, "birefringence_at_589_nm": 0.408, "abbe_number": 12, "onset_of_direct_absorption_at_1_per_μm_eV": 3.16, "onset_above_band_gap_eV": 0.02, "onset_of_direct_absorption_at_10_per_μm_eV": 3.35, "direct_absorption_at_589_nm_per_μm": 0, "efficiency_of_an_ideal_solar_cell_0.5_μm_thick_by_direct_absorption_percent": 3.0}, "ground_state": {"method": "r²SCAN+rVV10", "program": "dft", "energy_above_hull_meV_per_atom": 267, "magnetic_order": "none"}, "notes_on_the_results": {"notes": ["Every transition is moved up by 0.89 eV, which makes the least direct gap 3.16 eV, as in HSE06. That is also its band gap, to within 0.02 eV.", "The transition across r²SCAN+rVV10's least direct gap, at the zone-boundary point k = (−0.5, 0.5, 0.5), is weak: its Kane energy 2|p|²/m is 0.12 eV, as a mean over polarisations. That is summed over the 2 transitions within about 0.03 eV of the lowest. The first transition at that point whose mean Kane energy is 1 eV or more lies 1.32 eV higher.", "Some polarisation reaches 1 per μm at 3.16 eV, and at 3.34 eV all of them do, a spread of 0.18 eV. The first polarisation lies at 44° from b and the last at 40° from c, 87° apart.", "Up to 10 eV, the mean ε₂, smoothed by 0.1 eV, has peaks of 1.5 at 3.5 eV, 4.8 at 4.4 eV, 3.6 at 5.8 eV and 3.3 at 6.6 eV.", "Sunlight (AM1.5G) offers 1.2 mA/cm² above the band gap of 3.14 eV, of which a film 500 nm thick on a mirror, with no reflection at its front, absorbs 1.2. With only the radiative loss of a perfect absorber with that gap, a film's efficiency would be 3.0%."]}, "run_times": {"this_property": ["HSE06 single point with band energies (64 atoms, 12 k-points, bands at 6 k-points): 77 s on 32 vCPUs (Intel Xeon).", "r²SCAN+rVV10 single point with independent-particle optics (64 atoms, 24 k-points, 12-point k-mesh for the optics, 300 bands, k·p interpolation between the k-points): 64 s on 16 vCPUs (Intel Xeon).", "r²SCAN+rVV10 single point with independent-particle optics (64 atoms, 24 k-points, 1 k-point for the optics, 96 empty bands): 69 s on 16 vCPUs (Intel Xeon).", "Together these used 77 vCPU-minutes."]}}